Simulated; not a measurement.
{"series": "Crystals of Ga with 3 ligands bound by 1 Br, 1 ligand bound by 1 N", "what_changes": "the ligands, or the crystal's form", "about": "These values are gathered from the members' own records, and the series may have further members that aren't given here. A pair of members is compared in the methods that have both. The methods disagree on it if two put it in opposite orders, each by more than any stated margin, and it's otherwise too close to tell if one is within that margin. Signs are counted likewise. A percentage is null where the mean size is within the margin. Agreement between methods doesn't show that they're right.", "quantities": [{"quantity": "the static energy of sublimation, in kJ/mol", "methods_and_checks": ["Plane-wave PAW DFT in VASP 6.6.1, at 520 eV, without spin–orbit coupling. rev-vdW-DF2 relaxed the crystal, with its cell and in its starting symmetry unless a mode at Γ proved clearly unstable, and the free molecule. r²SCAN-D4, r²SCAN+rVV10 and, in all but the dearest crystals, PBE0-D4 are single points on those structures. The compound is taken to stay this crystal and to evaporate whole: melting, other crystal forms, the loss of a ligand and decomposition weren't calculated, so a value doesn't show that it can be sublimed. In a check against measurements, rev-vdW-DF2 met our marks for enthalpies and temperatures, but missed our mark for changes between like compounds. They're mostly halides, carbonyls, cyclopentadienyls and β-diketonates, with no amide or alkoxide. Some vibrations, single points and gases' shapes were redone after its first scores. On 69 measured crystals the enthalpy's mean error was 13% in rev-vdW-DF2, 13% in r²SCAN-D4, 19% in r²SCAN+rVV10 and 11% in PBE0-D4, with biases of +8%, +3%, +17% and +3%. Part of that is the measurements', as two of one compound differ by 13% on average, in the 39 that have several. In rev-vdW-DF2 the change between 92 like pairs was off by 14 kJ/mol (81% of its mean size), with the right sign in 40 of the 53 changes of 10 kJ/mol or more. On 29, the kelvins at which a measured pressure is reached were off by 8%, 12%, 8% and 12%, in that order of methods, and the pressures by a mean 1.0, 1.6, 1.0 and 1.7 powers of ten. For the 16 metal-organics, hypothetical packings included, log10 of the calculated pressure over the measured one averaged +1.2, +1.9, +0.1 and +2.4, and 9 M(acac)3's entropies of sublimation were 12 to 20% too high, which r²SCAN+rVV10's high enthalpies offset. Hypothetical packings were off by 24% in 25 enthalpies and 15% in 6 temperatures, in rev-vdW-DF2. The worst temperature, ZrBr4's, was off by -44%."], "members": [{"member": "Ga(py)Br3 (py is c1ccncc1) in P2_1/c, COD 4330862", "rev-vdW-DF2": 114.5, "r²SCAN-D4": 109.8, "r²SCAN+rVV10": 116.7, "PBE0-D4": 123.4}, {"member": "Ga(C6H15N)Br3 (C6H15N is CCN(CC)CC) in Pna2_1, hypothetical, packed as its analogue in COD 4330867", "rev-vdW-DF2": 117.6, "r²SCAN-D4": 104.8, "r²SCAN+rVV10": 117.4, "PBE0-D4": 110.1}], "agreement": {"margin": 2.0, "all methods": {"on_each_member's_sign": {"agree": 2, "disagree": 0}, "on_each_pair's_order": {"agree": 0, "disagree": 1}}, "r²SCAN-D4 against rev-vdW-DF2": {"on_each_member's_sign": {"agree": 2, "disagree": 0}, "on_each_pair's_order": {"agree": 0, "disagree": 1}, "mean_difference": -8.75, "mean_absolute_difference_as_percent_of_the_mean_size": 7.5, "mean_absolute_difference_in_changes_between_members_as_percent_of_their_mean_size": 261.3}, "r²SCAN+rVV10 against rev-vdW-DF2": {"on_each_member's_sign": {"agree": 2, "disagree": 0}, "on_each_pair's_order": {"agree": 0, "disagree": 0, "too_close_to_tell": 1}, "mean_difference": 1.0, "mean_absolute_difference_as_percent_of_the_mean_size": 1.0, "mean_absolute_difference_in_changes_between_members_as_percent_of_their_mean_size": 77.4}, "PBE0-D4 against rev-vdW-DF2": {"on_each_member's_sign": {"agree": 2, "disagree": 0}, "on_each_pair's_order": {"agree": 0, "disagree": 1}, "mean_difference": 0.7, "mean_absolute_difference_as_percent_of_the_mean_size": 7.1, "mean_absolute_difference_in_changes_between_members_as_percent_of_their_mean_size": 529.0}}}]}